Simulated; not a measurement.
{"formula": "Sr3Mg2Cu2P4", "space_group": "P-3m1", "property": "surface energy and band edges", "of": {"face": "(1 0 -1 0)", "termination": "half a plane of Sr, with MgCuP2 at 1.21 Å beneath it as cut"}, "method": {"name": "r²SCAN on a slab, with HSE06 for the band edges that are marked so", "program": "dft", "known_error": "In our tests on ten faces, ionisation energies were on average 0.4 eV off in HSE06 and 0.8 in r²SCAN, and up to 1.1 and 1.7 too low (MgO), and seven faces' affinities 0.3 and 0.4 eV off on average, and up to 0.9 and 1.2; the surface energy is untested."}, "notes": ["The cut leaves half of one plane on each side, and a face that ends in a whole plane can have very different values.", "The cut breaks 13.6 Sr–P (3.11 to 3.20 Å), 3.0 Cu–P (2.42 Å) and 3.0 Mg–P (2.54 Å) bonds per nm², for the two new faces together.", "The slab is bare and stoichiometric. A learned potential (PET-OMat) chose its cut and starting positions, from which r²SCAN relaxed it, with its middle held. A reconstruction may have been missed."], "caution": "Some of these results are doubtful; see the notes after them.", "structure": {"cell": {"a": 4.19, "c": 15.743}, "sites": [["Sr", "1a", 0, 0, 0], ["Sr", "2c", 0, 0, 0.2664], ["Mg", "2d", "1/3", "2/3", 0.4406], ["Cu", "2d", "1/3", "2/3", 0.8665], ["P", "2d", "1/3", "2/3", 0.1332], ["P", "2d", "1/3", "2/3", 0.6093]], "relaxed_in": "r²SCAN", "starting_structure": "a calculated one, made by putting other elements into a structure from the Materials Project or the Crystallography Open Database and relaxing it with the learned potential PET-OMat", "slab": {"atoms": 110, "thickness_A": 18.1, "surface_cell": {"a": 8.38, "b": 15.74, "gamma": 90.0}}}, "values": {"surface_energy_J_per_m2": 1.1, "ionisation_energy_eV": 1.75, "electron_affinity_eV": 1.25, "ionisation_energy_hse06_eV": 1.98, "electron_affinity_hse06_eV": 1.0, "gap_at_face_eV": 0.5, "tensile_surface_stress_averaged_over_directions_N_per_m": -0.3, "outer_atoms_move_out_from_slab_middle_A": {"Sr": {"least": -0.31, "greatest": -0.18}}}, "ground_state": {"method": "r²SCAN", "program": "dft", "energy_above_hull_meV_per_atom": 11, "magnetic_order": "none"}, "notes_on_the_results": {"notes": ["The ionisation energy lies outside the usual range, so it may be wrong.", "Another cut of this face, which the learned potential puts about as low or lower, wasn't calculated to the end or failed a check.", "The remaining notes are on the crystal's structure and ground state.", "At its size, the gap in r²SCAN is typically 20 to 40% too narrow, by our tests, and can be under half the real one."]}, "run_times": {"this_property": ["The learned potential PET-OMat, first guess at the structure, which DFT may not use (11 atoms): 6 s on 4 vCPUs (AMD EPYC).", "The learned potential PET-OMat, screening and relaxations of candidate slabs, 4 runs (at most 128 atoms): from 14 s (1 face) to 5.0 min (13 faces) on 16 vCPUs, summing to 7.2 min.", "r²SCAN relaxation in a fixed cell, 5 runs (cell with vacuum): from 11 s (22 atoms, 36 k-points, 2 steps) to 2.0 min (110 atoms, 6 k-points, 6 steps) on 16 vCPUs (AMD EPYC), summing to 5.2 min.", "r²SCAN relaxation in a fixed cell (11 atoms, 36 k-points, cell with vacuum, 4 steps): 12 s on 4 vCPUs (AMD EPYC).", "r²SCAN single point, 9 runs: from 17 s (22 atoms, 80 k-points) to 2.7 min (55 atoms, 52 k-points, cell with vacuum) on 16 vCPUs (AMD EPYC), summing to 9.1 min.", "r²SCAN single point, 7 runs: from 6 s (11 atoms, 16 k-points, cell with vacuum) to 32 s (33 atoms, 4 k-points, cell with vacuum) on 4 vCPUs (AMD EPYC), summing to 1.9 min.", "r²SCAN single point with band energies, 3 runs (cell with vacuum): from 11 s (22 atoms, 49 k-points, bands at 16 k-points) to 4.0 min (110 atoms, 8 k-points, bands at 17 k-points) on 16 vCPUs (AMD EPYC), summing to 5.9 min.", "r²SCAN single point with band energies (11 atoms, 98 k-points, bands at 1 k-point): 8 s on 4 vCPUs (AMD EPYC).", "HSE06 single point with band energies (11 atoms, 98 k-points, bands at 1 k-point): 24 s on 16 vCPUs (AMD EPYC).", "HSE06 single point, 3 runs (cell with vacuum): from 11 s (11 atoms, 16 k-points) to 4.5 min (66 atoms, 4 k-points) on 16 vCPUs (AMD EPYC), summing to 5.7 min.", "Together these used 9.1 vCPU-hours.", "These runs were for 4 cuts of its faces together."]}}